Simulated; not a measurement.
{"formula": "YB6", "space_group": "Pm-3m", "property": "a first look at the mean thermal expansion and, from orthorhombic up, each axis's", "method": {"name": "quasi-harmonic phonons in a learned potential, starting from the crystal as relaxed in r²SCAN", "program": "the learned potential PET-MAD", "settings": {"potential": "PET-MAD"}, "run_in": "PET-MAD", "in_general": "The potential, not DFT, relaxes the crystal, whose phonons are calculated with it pulled and pushed. Grüneisen's relation gives the expansion, at the volume of 0 K. A potential's phonons can change erratically with strain. Which axis expands most is often wrong. The potential gives the forces and stresses. Our own scripts relax the crystal and take its compliance and force constants by finite differences, phonopy interpolates those, and the scripts sum over the modes."}, "structure": {"cell": {"a": 4.089}, "sites": [["Y", "1a", 0, 0, 0], ["B", "6f", 0.1989, 0.5, 0.5]], "relaxed_in": "r²SCAN", "starting_structure": "a calculated one from the Materials Project"}, "values": {"mean_linear_thermal_expansion_at_300_K_by_a_learned_potential_in_10⁻⁶/K": null, "mean_linear_thermal_expansion_from_300_to_1000_K_by_a_learned_potential_in_10⁻⁶/K": null, "mean_Grüneisen_parameter_at_300_K_by_a_learned_potential": null, "thermal_pressure_coefficient_at_300_K_by_a_learned_potential_in_MPa/K": null, "Reuss_bulk_modulus_at_300_K_by_a_learned_potential_in_GPa": null, "heat_capacity_at_constant_pressure_at_300_K_by_a_learned_potential_in_J/(K·mol_of_atoms)": null, "thermal_expansion_along_a_at_300_K_by_a_learned_potential_in_10⁻⁶/K": null, "thermal_expansion_along_b_at_300_K_by_a_learned_potential_in_10⁻⁶/K": null, "thermal_expansion_along_c_at_300_K_by_a_learned_potential_in_10⁻⁶/K": null}, "notes_on_the_results": {"notes": ["Thermal expansion, quasi-harmonic to first order, in the learned potential PET-MAD, which learned r²SCAN. The potential itself relaxed the crystal, to 9.62 Å³ per atom, and every value here is for that structure, which DFT didn't relax. The expansion isn't settled, since some modes change so steeply with strain that the approximation fails by 300 K, as it does near a soft mode or in a very anharmonic crystal. Taken at face value it gives a mean linear coefficient of 25.6 × 10⁻⁶/K. The numbers that follow may be far off, and aren't counted as results. The phonons are on a dense mesh, with the crystal pulled and pushed a little. It leaves out electrons, spins, defects, melting and other changes of phase, and any anharmonicity beyond the modes' shift with strain.", "At 300 K the mean linear coefficient is 25.6 × 10⁻⁶/K. The mean coefficient is 22.4 at 100 K, 24.1 at 200 K, 26.7 at 400 K and 27.5 at 500 K. By 700 K its mean length has changed by over 1.7%, beyond which this first-order theory isn't trusted. At face value, and if the crystal stays solid, it gives an average of 27.9 from 300 to 1000 K, which isn't counted as a result. The modes and the stiffness are kept as at 0 K, so a real crystal's coefficient usually rises further when hot.", "At 300 K the coefficient is the mean Grüneisen parameter, 5.35, times the heat capacity, 2.31 J/(K cm³), over three times the bulk modulus, 161.2 GPa by Reuss's bound, all at the volume that zero-point motion gives at 0 K. The first two multiply to the thermal pressure coefficient, by which the pressure rises at fixed volume: 12.36 MPa/K.", "The lowest third of the modes, at 193 cm⁻¹ on average and with 57% of their kinetic energy on B, have a Grüneisen parameter of 8.94, and add 23.6 × 10⁻⁶/K to the mean coefficient. For the middle third (599 cm⁻¹, 100% on B) those are 0.81 and 1.2, and for the highest (1023 cm⁻¹, 100% on B) 1.16 and 0.7.", "Zero-point motion changes the static crystal's volume by +1.38%, and warming to 300 K by a further +1.98%. That takes the bulk modulus from the static crystal's 166.9 GPa to 153.1. The heat capacity at 300 K is 13.6 J/(K·mol of atoms) at constant volume, and 15.3 at constant pressure."]}, "run_times": {"this_calculation": ["The learned potential PET-MAD, relaxation (7 atoms): 6 s on 4 vCPUs (AMD EPYC).", "The learned potential PET-MAD, relaxation, and quasi-harmonic phonons in supercells (7-atom unit cell): 41 s on 4 vCPUs (AMD EPYC).", "Together these used 3.1 vCPU-minutes."]}}